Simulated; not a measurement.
{"formula": "Tl2SnAs2S6", "space_group": "P-3", "property": "band gap under pressure", "method": {"name": "r²SCAN+rVV10, from cells of slightly less and more volume with the shape and atoms relaxed, at 0 K", "program": "dft", "known_error": "In our tests of r²SCAN on nine mostly stiff crystals without moments, the gap's dE/d ln V was on average 1.0 eV from the measured one and its dE/dP 7 meV per GPa, though a soft crystal's error per GPa can be many times that."}, "notes": ["The slopes leave out spin–orbit coupling, which can change them.", "The remaining notes are on the crystal's structure and ground state.", "The gap in r²SCAN+rVV10 is typically 20 to 30% too narrow, by our tests."], "caution": "Some of these results are doubtful; see the notes after them.", "values": {"gap_slope_with_pressure_meV_per_GPa": 24.0, "gap_slope_with_log_volume_eV": -0.79, "least_direct_gap_slope_with_log_volume_eV": null, "hydrostatic_bulk_modulus_GPa": 33.0}, "structure": {"cell": {"a": 6.685, "c": 7.155}, "sites": [["Tl", "2d", "1/3", "2/3", 0.3831], ["Sn", "1a", 0, 0, 0], ["As", "2d", "1/3", "2/3", 0.9253], ["S", "6g", 0.1203, 0.3347, 0.7679]], "relaxed_in": "r²SCAN+rVV10", "starting_structure": "a measured one from the Crystallography Open Database"}, "ground_state": {"method": "r²SCAN+rVV10", "program": "dft", "energy_above_hull_meV_per_atom": 0, "band_gap_eV": 1.26, "band_gap_with_spin_orbit_eV": 1.24, "magnetic_order": "none"}, "notes_on_the_results": {"notes": ["With 2% less and more volume (steps of 0.02 in ln V), and the shape and atoms relaxed, the pressure changes by +0.70 and −0.62 GPa, which is a bulk modulus of 33.0 GPa. Each 1% of volume changes a by 0.18% and c by 0.65%.", "The r²SCAN+rVV10 gap changes by +19 meV when squeezed and by −13 meV when stretched, so dE/d ln V is −0.79 eV and dE/dP is 24.0 meV per GPa.", "The least direct gap changes by +11 meV when squeezed and by −2 meV when stretched. Those make no single slope. The squeezed side alone gives a dE/d ln V of −0.54 eV and the stretched side −0.10, and neither counts as a result.", "A slope of under 1 eV in the volume is within the method's error, so even its sign is unsure."]}, "run_times": {"this_property": ["r²SCAN+rVV10 relaxation in a fixed cell, 5 runs (11 atoms, 150 k-points): from 8 s (1 step) to 19 s (6 steps) on 16 vCPUs (AMD EPYC), summing to 66 s.", "r²SCAN+rVV10 single point with band energies, 3 runs (11 atoms, 4×4×4 k-mesh, bands at 39 k-points): 7 to 8 s each on 16 vCPUs (AMD EPYC), summing to 22 s.", "Together these used 23 vCPU-minutes."]}}